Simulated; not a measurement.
{"formula": "Ca3Mg2Au4", "space_group": "C2/m", "property": "Mössbauer parameters", "of": {"nucleus": "197Au"}, "method": {"name": "r²SCAN", "program": "dft", "known_error": "Those of linear gold(I) were 11 to 38% too small, and those of square-planar gold(III) up to 1.9 mm/s off, most of all where the measured one is near zero."}, "notes": ["Spin–orbit coupling is left out, which can move the gradients at and beside Au. In our tests it moved some heavy elements' by next to nothing, and Bi's in Bi₂Se₃ by over half.", "The line was fitted to shifts from −1.47 to +2.45 mm/s, so one outside that range may be further off."], "values": {"sites": {"Au1": {"isomer_shift_mm_per_s": null, "quadrupole_splitting_mm_per_s": -1.77, "Vzz_1e21_V_per_m2": -16.3, "asymmetry": 0.4, "Vzz_axis": "towards a neighbouring Au"}, "Au2": {"isomer_shift_mm_per_s": null, "quadrupole_splitting_mm_per_s": 2.37, "Vzz_1e21_V_per_m2": 21.3, "asymmetry": 0.57, "Vzz_axis": "at 69° to its shortest bond (to Mg)"}}}, "structure": {"cell": {"a": 12.11, "b": 4.328, "c": 9.073, "beta": 116.45}, "sites": [["Ca", "2a", 0, 0, 0], ["Ca", "4i", 0.3725, 0, 0.2952], ["Mg", "4i", 0.3236, 0, 0.6534], ["Au", "4i", 0.0777, 0, 0.4192], ["Au", "4i", 0.2897, 0, 0.9289]], "relaxed_in": "r²SCAN", "starting_structure": "a calculated one from the Alexandria database"}, "ground_state": {"method": "r²SCAN", "program": "dft", "energy_above_hull_meV_per_atom": 35, "magnetic_order": "none"}, "notes_on_the_results": {"notes": ["The parameters are for atoms at rest. Velocities are for the γ ray of 77.3 keV. The splitting has the sign of eQVzz, for the ground level's tabulated quadrupole moment Q of +547 mb (Stone, IAEA, INDC(NDS)-0833, 2021). A site's number counts its element's sites in the structure's order.", "At Au1 the isomer shift comes out as +6.11 mm/s.", "At Au2 the isomer shift comes out as +6.46 mm/s.", "By Löwdin's projections in the DFT code, Au1's d orbitals hold 9.77 electrons, and dxy + dx²−y² − (dxz + dyz)/2 − dz² is 0.00, with z along the axis of Vzz; Au2's d orbitals hold 9.74 electrons, and dxy + dx²−y² − (dxz + dyz)/2 − dz² is 0.00, with z along the axis of Vzz. These counts move charge from anions to cations, so they compare only between sites with like neighbours, and to about 0.03 electron. A positive imbalance makes Vzz more positive, but uneven p orbitals, which aren't counted, often outweigh it.", "The isomer shift is against a source in Pt, from the density at the nucleus by a straight line that is fitted to the measured shifts of 12 sites. It misses those by nearly a fifth of their range, so the shift isn't given as a value."]}, "run_times": {"this_property": ["r²SCAN single point with electric field gradients (9 atoms, 1,920 k-points): 62 s on 16 vCPUs (Intel Xeon).", "r²SCAN single point with electric field gradients on a coarser k-mesh as a check (9 atoms, 972 k-points): 2.5 min on 4 vCPUs (Intel Xeon).", "r²SCAN single point (9 atoms, 450 k-points): 18 s on 16 vCPUs (AMD EPYC).", "Together these used 31 vCPU-minutes."]}}